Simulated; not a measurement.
{"formula": "Ca2RhCuGa", "space_group": "Imm2", "property": "surface energy and work function", "of": {"face": "(1 1 0)", "termination": "half a plane of Ga, with Ca at 0.74 Å beneath it as cut"}, "method": {"name": "r²SCAN on a slab", "program": "dft", "known_error": "In our r²SCAN tests, work functions were 0.2 eV too low on average and up to 0.7 (37 faces of 16 crystals), and five elements' mean surface energies within 21% of measurement; compounds' are untested."}, "notes": ["The surface stress is rough: in our test on one face of a metal, it went from 0.8 to 1.9 N/m with the mesh and the thickness.", "The cut leaves half of one plane on each side, and a face that ends in a whole plane can have very different values.", "The cut breaks 14.8 Ca–Ga (3.20 to 3.46 Å), 11.1 Ca–Ca (3.52 to 3.57 Å), 7.4 Ca–Cu (3.05 Å), 7.4 Ca–Rh (3.04 Å), 3.7 Cu–Ga (2.53 Å) and 3.7 Rh–Ga (2.48 Å) bonds per nm², for the two new faces together.", "The slab is bare and stoichiometric. A learned potential (PET-OMat) chose its cut and starting positions, from which r²SCAN relaxed it. A reconstruction may have been missed, and no other thickness was tried."], "structure": {"cell": {"a": 4.177, "b": 9.024, "c": 5.445}, "sites": [["Ca", "4d", 0, 0.305, 0], ["Rh", "2a", 0, 0, 0.253], ["Cu", "2a", 0, 0, 0.7477], ["Ga", "2b", 0, 0.5, 0.5088]], "relaxed_in": "r²SCAN", "starting_structure": "a calculated one from the Open Quantum Materials Database", "slab": {"atoms": 40, "thickness_A": 15.2, "surface_cell": {"a": 5.44, "b": 9.94, "gamma": 90.0}}}, "values": {"surface_energy_J_per_m2": 1.07, "work_function_eV": 2.97, "tensile_surface_stress_averaged_over_directions_N_per_m": 1.4, "outer_atoms_move_out_from_slab_middle_A": {"Ga": -0.25}}, "ground_state": {"method": "r²SCAN", "program": "dft", "energy_above_hull_meV_per_atom": 7, "magnetic_order": "none"}, "notes_on_the_results": {"notes": ["Another cut of this face gives 1.1 J/m², as the mean of its two sides."]}, "run_times": {"this_property": ["The learned potential PET-OMat, first guess at the structure, which DFT may not use (5 atoms): 8 s on 4 vCPUs (Intel Xeon).", "The learned potential PET-OMat, screening and relaxations of candidate slabs, 3 runs (at most 112 atoms): from 30 s (1 face) to 93 s (12 faces) on 16 vCPUs, summing to 2.6 min.", "r²SCAN relaxation in a fixed cell, 5 runs (cell with vacuum): from 38 s (15 atoms, 81 k-points, 4 steps) to 92 s (40 atoms, 28 k-points, 5 steps) on 16 vCPUs (Intel Xeon), summing to 4.5 min.", "r²SCAN single point, 7 runs: from 20 s (15 atoms, 169 k-points, cell with vacuum) to 89 s (40 atoms, 60 k-points, cell with vacuum) on 16 vCPUs, summing to 6.5 min.", "r²SCAN single point, 2 runs (5 atoms): 62 s (1,800 k-points) and 2.4 min (1,950 k-points) on 4 vCPUs (Intel Xeon).", "Together these used 3.9 vCPU-hours.", "These runs were for 5 cuts of its faces together."]}}